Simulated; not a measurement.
{"reaction": "[Au(H₂O)₂]⁺ + C₃H₂O₄²⁻ ⇌ [Au(C₃H₃O₄)(OH)]⁻ + H₂O", "what": "Binding of C₃H₂O₄²⁻, to give Au(I) with 1 × malonate, at a net charge of −1", "ligand": {"name": "malonate", "as_a_neutral_molecule": "C₃H₄O₄", "SMILES_without_its_movable_protons,_and_with_its_donors_numbered": "[O-:1]C(=[O:2])CC([O-:3])=[O:4]"}, "about": "An equilibrium in water at 25 °C and infinite dilution, of the sort that decides what wet etches, cleans and polishes dissolve and keep in solution. A complex here has one central atom, and is given in its lowest form found, with whatever number of bound waters that has. Ions and ligands are crossed to fill series, so many of these species would really precipitate, polymerise or react further, or form too slowly to be seen, and none of that is considered.", "series": ["Binding of C₃H₂O₄²⁻, to give M(I) with 1 × malonate, at a net charge of −1", "Binding of L, with a charge of −2, to give Au(I) with 1 × L, at a net charge of −1", "Binding of C₃H₂O₄²⁻, to give Au(I) with n × malonate, at a net charge of +1 − 2n"], "method": {"solvent": "There are two models of the water, both inside a continuum. The fuller one gives each solute 12 explicit outer waters, beyond any that are bound to its centre. The other has no outer waters. The continuum has no hydrogen bonds, and hydrates small or highly charged ions too weakly, so without outer waters a reaction that neutralises charge is often too favourable by many powers of ten.", "structures": "The learned potential OrbMol-v2, with a cheap continuum and corrections from DFT, searched the number of bound waters, the donors, the protons' places, the shape and the conformation. The lowest forms were then relaxed in B3LYP-D4 by PySCF, in C-PCM water with SMD's radii, with def2-SVP on H to F, def2-TZVP on heavier atoms (less the main groups' f functions), and diffuse functions on N, chalcogens and halogens. They were ranked by their free energy in ωB97M-V, the main method, less 8 kJ/mol for each bound water, which is our estimate of its gain from outer waters. The lowest was given outer waters, as were any close second and any likely form with one or two more bound waters, which may last only among outer ones. The lowest of those was then taken, by that method and the potential's vibrations, or by DFT's own where those were in doubt. It's used in every method. The model with no outer waters uses the form from which that cluster was begun, which needn't be its own lowest. Except under its clusters, a species is described below as it is with no outer waters.", "outer_waters": "The learned potential searched about 250 arrangements of the outer waters on that form, and B3LYP-D4 relaxed the whole of the likeliest cluster in which the solute keeps its protons and ligands. Its vibrations are from one-sided differences of DFT's forces, less the potential's estimate of their anharmonic error. A solute X has the chemical potential of X(H₂O)₁₂, less that of (H₂O)₁₂ at a twelfth of the liquid's concentration. One minimum so stands for the liquid's many arrangements. Bound waters may come off as it relaxes, which leaves more than 12 outer ones, and those further ones are subtracted at water's own chemical potential. The solute's conformation isn't searched again among the waters, so it may keep an inner hydrogen bond that they would really open. A free ligand, or an ion with only water's ligands, usually has the mean of two or three independent searches. Any CCSD(T) value with outer waters is ωB97M-V's, plus what CCSD(T) changes in the reaction without them, in which each proton is for this counted as H₃O⁺ less H₂O. There is none if a species has another form among the waters.", "free_energies": "All methods share the terms for nuclear motion: a rigid rotor with B3LYP-D4's unscaled harmonic vibrations, from differences of its forces, with Grimme's free-rotor entropy for modes under about 100 cm⁻¹. Small imaginary wavenumbers, which waters' nearly free turns often give, count as real. The terms include the spin's multiplicity and the symmetry number, which for a complex and its clusters is that of its donors on the nearest ideal polyhedron, halved if it's chiral and its ligand isn't. A linear complex has the whole molecule's, if that is larger. Other forms, conformers and orbital degeneracy aren't counted. Solutes are at 1 mol/L, and water is the pure liquid.", "energies": "Final energies are single points by PySCF, in the def2-TZVPD basis with density fitting, in SMD's continuum of water at 25 °C, with SMD18's radii for Br and I and at least 2 Å for each metal. Elements past Kr have def2's scalar-relativistic core potentials, and there is no other relativity, no spin–orbit coupling and no counterpoise correction. The second continuum is C-PCM, with 1.2 times the van der Waals radii (1.32 Å for H, and at least 2.4 Å for metals) and no surface tensions. The values in a vacuum are on the same structures. There most ions with two or more negative charges don't bind their last electrons, which only the basis holds in. CCSD(T) is a composite estimate of its basis limit in a vacuum, with ωB97M-V's solvation energy added: Hartree–Fock in quadruple zeta, MP2's correlation extrapolated from triple and quadruple zeta (both by PySCF), and Psi4's DLPNO-CCSD(T) less its local MP2 in triple zeta, with its normal cut-offs, but for a tight one on pairs and looser ones on triples. The bases are jun-cc-pV(n+d)Z for H, B to F and Al to Cl, cc-pwCVnZ for the d block, and aug-cc-pwCVnZ less its highest diffuse shell for the heavier p block, with core potentials from Cu on. The d block's outer cores and the heavier p block's d shells are correlated, and other cores are frozen. On 14 small reactions of ours, the local approximation was 0.014 eV (0.6% of their mean size) from canonical CCSD(T) on average, and at most 0.04 eV (3%), and bound every complex a little too weakly.", "water": "With outer waters, a water molecule's chemical potential is the step from (H₂O)₁₂ to (H₂O)₁₃, by the means of about 16 searches of each. Without them, it's that of one molecule in the continuum, at 55.34 mol/L.", "properties": "Charges, spins and Wiberg's bond orders are of ωB97M-V's orbitals in SMD, in intrinsic atomic orbitals that are built on the free atoms' Hartree–Fock orbitals. The frontier levels are that calculation's too, where the lowest empty one is often a diffuse state, and the dipole is about the centre of mass.", "tests": "Of 464 species that were searched again with twice the starts, 13 came out over 14 kJ/mol lower with outer waters, which is 2.5 powers of ten in a constant, and 13 as much higher. The largest fall was 25 kJ/mol. Of 925 searches of outer waters on ions that had several, 1 ended over 25 kJ/mol above their middle one, or the lower of two. Such a stray is left out, but wouldn't be noticed in a complex with a ligand, which nearly always has only one. In 189 reactions with no outer waters, ωB97M-V/def2-QZVPPD was 2.9 kJ/mol from the main method on average (4.2% of their free energies' mean size). In 189 reactions with no outer waters, ωB97M-V by Psi4 was 0.9 kJ/mol from the main method on average (1.3% of their free energies' mean size).", "runs": "The runs below include those on rival forms, whose warnings needn't apply to the forms that are used."}, "results": [{"model": "with 12 outer waters", "equation": "[Au(H₂O)₂]⁺ + C₃H₂O₄²⁻ ⇌ [Au(C₃H₃O₄)(OH)]⁻ + H₂O", "known_error": "Against 553 binding constants that were measured, or follow from measured constants, ωB97M-V's values with 12 outer waters were 2.5 powers of ten off on average (50% of their mean size), with a mean error of +1.8. The other methods' average misses were: PBE0-D3(BJ) 3.3, r²SCAN-D4 2.9, CCSD(T) 2.5 (on 131). Between like-charged cases that differ only in the ion or the ligand, the 2741 changes were off by 67% of their measured mean size, and 92% of the 1754 of a power of ten or more had the right sign. Within one oxidation state, the 2708 changes were off by 67% of their measured mean size, and 92% of the 1736 of a power of ten or more had the right sign. The check of ωB97M-V, whose marks were 2 powers of ten, 50% and 85%, was missed. For the 172 with a ligand that we class, like this one, as binding by two donors, the mean error was +2.3, with a standard deviation of 1.8. For the 7 with this case's charges, the mean error was +0.3, with a standard deviation of 2.8. For the 6 with this ligand, the mean error was +1.2, with a standard deviation of 2.1. Too few have this ion to give an error for those.", "scatter": "Independent searches of one solute's outer waters scatter by about 6 kJ/mol, which here is a standard deviation of about 1.3 in the value.", "log₁₀ K of binding": {"ωB97M-V": 1.2, "PBE0-D3(BJ)": 1.0, "r²SCAN-D4": 1.5, "CCSD(T)": 4.0}, "agreement": "The 4 methods agree in sign, and span 3.0, or 250% of ωB97M-V's value. They share the structures and the model of the water, whose errors aren't in that spread."}, {"model": "with no outer waters", "equation": "[Au(H₂O)₂]⁺ + C₃H₂O₄²⁻ ⇌ [Au(C₃H₃O₄)(OH)]⁻ + H₂O", "known_error": "Against 553 binding constants that were measured, or follow from measured constants, ωB97M-V's values with no outer waters were 9.3 powers of ten off on average (185% of their mean size), with a mean error of +9.3. The other methods' average misses were: PBE0-D3(BJ) 10.0, r²SCAN-D4 10.1, LC-ωPBE-D3(BJ) 10.4, CCSD(T) 9.1 (on 188). Between like-charged cases that differ only in the ion or the ligand, the 2741 changes were off by 121% of their measured mean size, and 93% of the 1754 of a power of ten or more had the right sign. Within one oxidation state, the 2708 changes were off by 120% of their measured mean size, and 93% of the 1736 of a power of ten or more had the right sign. The check of ωB97M-V, whose marks were 2 powers of ten, 50% and 85%, was missed. For the 172 with a ligand that we class, like this one, as binding by two donors, the mean error was +9.8, with a standard deviation of 4.6. For the 7 with this case's charges, the mean error was +9.1, with a standard deviation of 3.3. For the 6 with this ligand, the mean error was +11.8, with a standard deviation of 3.9. Too few have this ion to give an error for those.", "log₁₀ K of binding": {"ωB97M-V": 12.9, "PBE0-D3(BJ)": 15.6, "r²SCAN-D4": 17.5, "LC-ωPBE-D3(BJ)": 13.5, "CCSD(T)": 15.7}, "agreement": "The 5 methods agree in sign, and span 4.6, or 36% of ωB97M-V's value. They share the structures and the model of the water, whose errors aren't in that spread.", "in_another_continuum": {"ωB97M-V in C-PCM": 22.1}}], "free_energy's_parts_kJ_per_mol": {"ωB97M-V energy in a vacuum": -1045.0, "ωB97M-V SMD solvation": 957.7, "B3LYP-D4 nuclear motion, with spin and symmetry": 13.8, "total with no outer waters": -73.6, "ωB97M-V change to the model with outer waters": 66.7, "total with 12 outer waters": -6.8}, "species": [{"species": "[Au(H₂O)₂]⁺", "spin": "singlet", "coordination_number": 2, "shape": "linear", "bonds_to_the_centre": [{"donor": "H₂O", "B3LYP-D4_lengths_Å": [2.071, 2.071], "ωB97M-V_bond_orders": [0.32, 0.32]}], "ωB97M-V_charges_e": {"Au": 0.61, "H₂O, on average": 0.2}, "most_positive_proton": {"on": "O", "ωB97M-V_charge_e": 0.456, "B3LYP-D4_bond_length_Å": 0.975}, "ωB97M-V_levels_eV": {"highest filled": -10.307, "lowest empty": 0.31}, "ωB97M-V_dipole_D": 3.7, "ωB97M-V_SMD_solvation_energy_kJ_per_mol": -307.2, "CCSD_T1_diagnostic": 0.0131, "B3LYP-D4_zero_point_energy_kJ_per_mol": 132.3, "B3LYP-D4_symmetric_stretch_of_the_bonds_to_the_centre_cm⁻¹": 413, "symmetry_number": 2, "searched": {"relaxations by the learned potential": 264, "constitutions ranked by DFT": 5, "forms that DFT began to relax": 6}, "its_clusters_with_outer_waters": [{"hydrogen_bonds_given_to_the_outer_waters": 4, "hydrogen_bonds_taken_from_them": 1, "ωB97M-V_charge_on_them_e": 0.39, "B3LYP-D4_bonds_to_the_centre_Å": {"H₂O": [2.047, 2.049]}, "ωB97M-V_chemical_potential_less_that_with_no_outer_waters_kJ_per_mol": -19.6}, {"hydrogen_bonds_given_to_the_outer_waters": 4, "hydrogen_bonds_taken_from_them": 0, "ωB97M-V_charge_on_them_e": 0.42, "B3LYP-D4_bonds_to_the_centre_Å": {"H₂O": [2.046, 2.055]}, "ωB97M-V_chemical_potential_less_that_with_no_outer_waters_kJ_per_mol": -24.2}, {"hydrogen_bonds_given_to_the_outer_waters": 4, "hydrogen_bonds_taken_from_them": 0, "ωB97M-V_charge_on_them_e": 0.4, "B3LYP-D4_bonds_to_the_centre_Å": {"H₂O": [2.044, 2.048]}, "ωB97M-V_chemical_potential_less_that_with_no_outer_waters_kJ_per_mol": -22.8}]}, {"species": "C₃H₂O₄²⁻", "spin": "singlet", "ωB97M-V_most_negative_donor's_charge_e": -0.79, "ωB97M-V_levels_eV": {"highest filled": -9.178, "lowest empty": 1.145}, "ωB97M-V_dipole_D": 4.65, "ωB97M-V_SMD_solvation_energy_kJ_per_mol": -908.0, "CCSD_T1_diagnostic": 0.0183, "B3LYP-D4_zero_point_energy_kJ_per_mol": 134.9, "symmetry_number": 1, "searched": {"relaxations by the learned potential": 176, "constitutions ranked by DFT": 1, "forms that DFT began to relax": 2}, "its_clusters_with_outer_waters": [{"hydrogen_bonds_given_to_the_outer_waters": 0, "hydrogen_bonds_taken_from_them": 9, "ωB97M-V_charge_on_them_e": -0.65, "ωB97M-V_chemical_potential_less_that_with_no_outer_waters_kJ_per_mol": -29.5}, {"hydrogen_bonds_given_to_the_outer_waters": 0, "hydrogen_bonds_taken_from_them": 9, "ωB97M-V_charge_on_them_e": -0.65, "ωB97M-V_chemical_potential_less_that_with_no_outer_waters_kJ_per_mol": -34.2}, {"hydrogen_bonds_given_to_the_outer_waters": 0, "hydrogen_bonds_taken_from_them": 9, "ωB97M-V_charge_on_them_e": -0.63, "ωB97M-V_chemical_potential_less_that_with_no_outer_waters_kJ_per_mol": -34.3}]}, {"species": "[Au(C₃H₃O₄)(OH)]⁻", "spin": "singlet", "coordination_number": 2, "shape": "linear", "opposite_each_other": ["OH and carboxyl O of C₃H₃O₄"], "bonds_to_the_centre": [{"donor": "carboxyl O of C₃H₃O₄", "B3LYP-D4_lengths_Å": [2.06], "ωB97M-V_bond_orders": [0.31]}, {"donor": "OH", "B3LYP-D4_lengths_Å": [2.006], "ωB97M-V_bond_orders": [0.46]}], "ωB97M-V_charges_e": {"Au": 0.47, "C₃H₃O₄": -0.78, "OH": -0.69}, "the_ligands'_movable_protons_are_on": {"carboxyl O": 1}, "most_positive_proton": {"on": "O", "ωB97M-V_charge_e": 0.395, "B3LYP-D4_bond_length_Å": 1.018}, "ωB97M-V_levels_eV": {"highest filled": -9.266, "lowest empty": 0.958}, "ωB97M-V_dipole_D": 5.68, "ωB97M-V_SMD_solvation_energy_kJ_per_mol": -226.7, "CCSD_T1_diagnostic": 0.0167, "B3LYP-D4_zero_point_energy_kJ_per_mol": 204.2, "symmetry_number": 1, "searched": {"relaxations by the learned potential": 220, "constitutions ranked by DFT": 13, "forms that DFT began to relax": 9}, "B3LYP-D4_harmonic_wavenumbers_cm⁻¹": "24 56 67 75 103 154 192 193 327 426 479 526 545 668 682 754 845 912 950 970 976 1210 1279 1297 1344 1430 1490 1605 1749 2838 3072 3119 3784", "B3LYP-D4_atoms_Å": "Au 0.000 0.000 0.000; O -0.762 -1.766 -0.738; C -1.846 -1.818 -1.413; O -2.554 -0.831 -1.708; C -2.244 -3.220 -1.853; C -3.496 -3.368 -2.703; O -4.185 -2.275 -2.973; O -3.854 -4.460 -3.119; H -1.405 -3.674 -2.404; H -2.378 -3.843 -0.954; O 0.762 1.704 0.737; H 1.608 1.479 1.154; H -3.702 -1.493 -2.536", "its_clusters_with_outer_waters": [{"hydrogen_bonds_given_to_the_outer_waters": 1, "hydrogen_bonds_taken_from_them": 6, "ωB97M-V_charge_on_them_e": -0.32, "B3LYP-D4_bonds_to_the_centre_Å": {"carboxyl O of C₃H₃O₄": [2.066], "OH": [2.011]}, "ωB97M-V_chemical_potential_less_that_with_no_outer_waters_kJ_per_mol": 2.9}], "the_first_cluster's_B3LYP-D4_atoms_Å": "Au 0.000 0.000 0.000; O -1.216 -1.460 -0.813; C -2.026 -1.214 -1.771; O -2.195 -0.090 -2.295; C -2.815 -2.419 -2.252; C -3.826 -2.199 -3.359; O -3.950 -0.995 -3.863; O -4.512 -3.129 -3.779; H -2.109 -3.194 -2.590; H -3.346 -2.861 -1.393; O 1.081 1.447 0.884; H 2.038 1.253 0.808; H -3.298 -0.387 -3.373; O -0.910 7.173 2.917; H -1.375 7.648 2.212; H -1.044 6.215 2.703; O -2.618 2.157 -0.572; H -2.663 1.737 0.324; H -2.460 1.420 -1.196; O -2.953 -1.627 1.557; H -2.600 -2.172 2.277; H -2.323 -1.747 0.822; O -2.758 1.123 1.981; H -1.883 1.294 2.410; H -2.841 0.145 1.904; O -1.237 4.501 2.402; H -0.899 4.258 1.501; H -2.197 4.267 2.382; O -0.287 3.624 -0.027; H -1.096 3.145 -0.318; H 0.314 2.892 0.271; O -4.212 -5.702 -2.696; H -4.331 -4.807 -3.082; H -4.898 -6.242 -3.116; O -3.894 3.671 2.334; H -3.661 2.720 2.274; H -4.187 3.900 1.423; O -0.354 1.887 3.127; H 0.261 1.715 2.364; H -0.593 2.834 3.030; O -4.536 4.079 -0.375; H -4.173 4.905 -0.728; H -3.862 3.389 -0.593; O -6.403 -2.640 -5.799; H -5.741 -2.819 -5.096; H -6.799 -3.504 -5.987; O 3.874 0.929 0.677; H 4.125 0.835 -0.256; H 4.087 0.068 1.069"}], "run_times": ["a search by a learned potential (OrbMol-v2, with a cheap continuum), with single points by B3LYP-D4 in C-PCM water in PySCF, 3 runs (3 to 9 atoms): 18 to 68 s each on 8 vCPUs (AMD EPYC).", "relaxation of the likeliest forms by B3LYP-D4 in C-PCM water, in PySCF, 4 runs (3 to 10 atoms): 17 to 96 s each on 4 vCPUs (AMD EPYC).", "a search by a learned potential (OrbMol-v2, with a cheap continuum), with single points and forces by B3LYP-D4 in C-PCM water in PySCF (10 atoms): 76 s on 8 vCPUs (AMD EPYC).", "vibrations by B3LYP-D4 in C-PCM water, in PySCF, 3 runs (3 to 9 atoms): 5 to 139 s each on 4 vCPUs (AMD EPYC).", "def2-TZVPD single points in PySCF, in four functionals in SMD water, and in ωB97M-V also in C-PCM and a vacuum, 9 runs (3 to 13 atoms): 11 to 354 s each on 4 vCPUs (AMD EPYC, Intel Xeon).", "a search for forms with more bound waters by a learned potential (OrbMol-v2, with a cheap continuum), with single points by B3LYP-D4 in C-PCM water in PySCF, 2 runs (10 to 16 atoms): 23 to 59 s each on 8 vCPUs (AMD EPYC, Intel Xeon).", "a search of outer waters by a learned potential (OrbMol-v2, with a cheap continuum), 7 runs (43 to 49 atoms): 537 to 1,077 s each on 32 vCPUs (AMD EPYC).", "relaxation with outer waters by B3LYP-D4 in C-PCM water, in PySCF, 7 runs (43 to 49 atoms): 338 to 1,092 s each on 16 vCPUs (AMD EPYC, Intel Xeon).", "vibrations with outer waters by B3LYP-D4 in C-PCM water, in PySCF, 8 runs (43 to 49 atoms): 1,168 to 1,595 s each on 32 vCPUs (AMD EPYC, Intel Xeon).", "def2-TZVPD single points in PySCF, in three functionals in SMD water, 3 runs (43 atoms): 1,108 to 1,358 s each on 8 vCPUs (AMD EPYC, Intel Xeon).", "def2-TZVPD single points in PySCF, in three functionals in SMD water, 4 runs (45 to 49 atoms): 601 to 1,026 s each on 16 vCPUs (AMD EPYC).", "a search by a learned potential (OrbMol-v2, with a cheap continuum), with single points and forces by B3LYP-D4 in C-PCM water in PySCF (16 atoms): 235 s on 16 vCPUs (AMD EPYC).", "relaxation of the likeliest forms by B3LYP-D4 in C-PCM water, in PySCF (16 atoms): 427 s on 8 vCPUs (AMD EPYC).", "vibrations by B3LYP-D4 in C-PCM water, in PySCF (13 atoms): 137 s on 16 vCPUs (AMD EPYC)."]}